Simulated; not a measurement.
{"formula": "Ag5Br8", "space_group": "C2/m", "property": "altermagnetism and spin splitting", "method": {"name": "r²SCAN+rVV10", "program": "dft", "known_error": "Its classing of a given order agreed with a second analysis for all 137 antiferromagnets in our tests, so it is as sure as the calculated order and structure."}, "notes": ["These values belong to the calculated collinear order, which may well not be the real one, and another order would have others.", "The remaining notes are on the crystal's structure and ground state.", "Without a U, r²SCAN+rVV10 can turn an insulating oxide or halide with moments into a metal.", "r²SCAN+rVV10 can give a metal moments that are too large, or that the real one lacks, and can choose the wrong order."], "structure": {"cell": {"a": 12.486, "b": 7.647, "c": 9.015, "beta": 126.73}, "sites": [["Ag", "2a", 0, 0, 0], ["Ag", "4h", 0, 0.2556, 0.5], ["Ag", "4i", 0.2706, 0, 0.0216], ["Br", "4i", 0.0452, 0, 0.3467], ["Br", "4i", 0.4462, 0, 0.6513], ["Br", "8j", 0.1995, 0.2517, 0.1587]], "relaxed_in": "r²SCAN+rVV10", "starting_structure": "a calculated one from the Alexandria database"}, "values": {"is_altermagnet": false, "largest_spin_moment_within_a_sphere_μB": 0.22}, "ground_state": {"method": "r²SCAN+rVV10", "program": "dft", "energy_above_hull_meV_per_atom": 18, "magnetic_order": "antiferromagnetic"}, "notes_on_the_results": {"notes": ["In the calculated order, spins are parallel out to 6.24 Å, and opposed in all of the Ag2–Ag2 pairs at 7.28 Å and in none at 7.32 Å. An element's sites are numbered as they come in the structure. The real crystal's pattern can be another.", "It isn't an altermagnet, since a translation takes one spin's atoms to the other's, which makes the two spins' bands the same at every k-point. None of the orders that were searched is one."]}}